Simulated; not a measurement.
{"material": "amorphous SiO₂/largely crystalline HfO₂ with an oxide layer of 50% Ge and 50% Sr, at 3.6×10¹⁴ cations/cm²", "family": "thinner and thicker dipole layers between amorphous silica and largely crystalline hafnia", "design": {"dopant": "Sr", "codopant": "Ge", "share": 50, "cations": 4}, "added_cations_1e14_per_cm2": {"Ge": 1.81, "Sr": 1.81}, "method": "Learned potentials made this structure. NEP89 quenched the two films, and PET-MAD relaxed them, and then, with every mass set to 25 u, melted the middle of the stack at 5000 K, held it at 3200 K for 4.5 ps, cooled it to 1400 K in 9 ps and then to 100 K, and relaxed it. r²SCAN at 500 eV (PAW, Γ point, dipole correction) then relaxed it for up to 12 steps, towards 0.12 eV/Å. Atoms tagged 0 stayed where the potentials put them, and those tagged 2 moved as one body. The undoped stacks' and crystalline oxides' values were calculated beforehand in the DFT code, with the same PAW files. A threshold shift is the vacuum step of a blank, which is the same stack with a layer of HfO₂, less this stack's. The blank's layer has as many cations as this one. What HSE06 adds to the blank is taken from a blank with eight. No cell was tested for whether bonds still join the silica to the hafnia.", "check_against_measurements": "At this dose the method failed its check. With La, Al and Y, mean shifts from the blank were 0.165 V off, where predicting no shift gives 0.166, though the three came out in the measured order. From the stack with no layer, which wasn't the check's zero, they were 0.05 V off. The measured values were interpolated or scaled from other doses, and the other elements and quantities are unchecked at this one. No measured shift was compared for Ge. Measured with Sr alone, in other stacks: the most negative of five caps of unknown dose (Kirsch et al., Applied Physics Letters, 2008), whose shifts were 0.25 to 0.6 V in size (Sivasubramani et al., VLSI Symposium 2007).", "limits": "There is no silicon channel, gate metal or fixed charge, and the layer was put at the interface by hand. The potentials have no explicit long-range electrostatics. PET-MAD's energies favour large dipoles more than r²SCAN's do, so it probably exaggerates differences between layers. The slab's free faces can set its gap. The melt's height is fixed by an assumed volume for each oxide, which the added thickness mostly repeats.", "note": "This is one small glass. Its step scatters from glass to glass by 0.6 to 1.2 V, depending on the layer, so only the mean of many is a prediction. A state's shares are as the DFT code divides it among the atoms, and another division would give other shares.", "zero_of_the_shifts": "The blank only adds HfO₂ to HfO₂, which should shift nothing, yet its vacuum step lies 0.21 ± 0.05 V from that of the stack with no layer, for an unknown cause. So the zero of these shifts is unsure by about that much, and those from the blank were mostly more negative than the measured ones.", "threshold_shift_of_all_cells_V": {"mean": -0.44, "standard_error": 0.072, "cells": 128, "mean_from_the_stack_with_no_layer": -0.226}, "r2SCAN": {"vacuum_step_hafnia_less_silica_eV": -0.24, "slab_gap_eV": 3.993, "highest_filled_state_shares": {"O": 0.95, "Si": 0.0, "Hf": 0.05, "Ge": 0.0, "Sr": 0.0}, "lowest_empty_state_shares": {"O": 0.64, "Si": 0.1, "Hf": 0.06, "Ge": 0.16, "Sr": 0.04}, "threshold_shift_V": -0.82, "largest_force_left_eV_per_angstrom": 0.109, "dopants": {"Ge": {"effective_coordination_number": 3.94, "oxygen_bond_angstrom": 1.761, "share_of_its_oxygens_on_Si": 0.43, "share_of_its_oxygens_on_Hf": 0.43}, "Sr": {"effective_coordination_number": 4.46, "oxygen_bond_angstrom": 2.575, "share_of_its_oxygens_on_Si": 0.4, "share_of_its_oxygens_on_Hf": 0.6}}, "Si_O_Si_bridges": 44, "oxygens_on_one_Si": 8, "O_O_bonds": 0}, "structure_from_the_learned_potentials": {"cell_angstrom": [10.5, 10.5, 28.0], "elements": "O O Si O O O O Si Si O O Si O O O Si O O Si Si Si O O Si O O O Si O O Si Si O O O O O Si Si O O O Si Si O O Si O O Si O O O O O O O O O Si O Si Si O O O O Si Si O O Si Hf O O O Hf Hf O O O Hf O Hf O Hf Hf O O Hf Hf O O O O Hf O O O O Hf Hf O Hf Hf O O O O O O O O O Hf Hf Hf Hf O O O O O Hf O O Hf O O O O Hf O O O Hf Hf O O O Hf O O O O Ge O Ge O O Sr O O Sr", "tags": "1000101110101100011011011111001100111011010100010001010111100101000010001122121211112122222221222112121221121122111212221221111111121222112212211111111111", "positions_angstrom": [[9.824, 3.266, 9.947], [0.514, 7.755, 8.081], [7.578, 5.099, 6.12], [5.448, 2.96, 7.474], [9.774, 1.116, 11.342], [6.96, 9.418, 5.903], [8.967, 7.565, 11.557], [8.982, 4.571, 10.448], [2.544, 0.618, 9.448], [1.35, 4.02, 5.536], [4.002, 7.331, 11.023], [0.034, 3.964, 6.52], [1.232, 1.559, 9.486], [1.732, 8.36, 11.427], [3.249, 5.728, 5.766], [6.077, 6.374, 8.374], [7.47, 6.648, 5.546], [9.666, 5.845, 9.632], [10.167, 1.696, 9.888], [3.808, 7.034, 6.53], [6.048, 3.136, 10.816], [7.412, 4.003, 10.389], [5.039, 7.69, 5.701], [9.866, 0.315, 12.734], [10.44, 6.803, 13.638], [7.815, 9.711, 10.288], [6.314, 1.429, 10.619], [5.446, 7.93, 10.717], [6.71, 7.757, 7.807], [0.316, 5.029, 7.711], [6.486, 0.021, 9.779], [2.244, 9.741, 12.115], [4.504, 6.445, 7.904], [2.979, 3.756, 7.607], [9.53, 1.135, 14.068], [2.793, 0.272, 11.001], [9.198, 5.003, 12.018], [4.164, 3.02, 8.431], [9.142, 6.451, 12.757], [5.837, 0.881, 17.762], [4.05, 3.232, 5.283], [1.836, 6.253, 9.757], [5.555, 2.891, 5.868], [10.209, 0.752, 15.516], [9.461, 0.794, 8.714], [3.743, 1.508, 8.839], [9.966, 0.881, 7.184], [5.293, 9.396, 9.984], [0.534, 10.145, 6.872], [2.902, 4.169, 6.016], [2.411, 9.718, 8.611], [6.18, 6.669, 9.963], [6.595, 4.036, 5.356], [5.6, 3.191, 12.343], [0.008, 2.388, 6.908], [8.544, 9.812, 12.766], [4.816, 6.807, 13.902], [1.991, 5.313, 15.16], [3.631, 9.645, 13.011], [0.559, 6.25, 8.722], [9.084, 4.483, 5.954], [7.972, 8.807, 11.618], [1.488, 8.949, 7.526], [4.822, 3.638, 9.804], [8.576, 0.774, 6.374], [6.12, 1.372, 5.693], [6.996, 5.216, 7.655], [7.029, 0.372, 6.629], [2.441, 6.933, 11.114], [2.605, 8.134, 6.64], [6.599, 0.377, 8.253], [6.583, 7.89, 6.182], [1.893, 2.156, 17.307], [2.836, 8.973, 19.087], [6.517, 5.539, 22.709], [1.598, 0.291, 20.903], [7.015, 5.261, 17.505], [2.709, 9.038, 21.185], [8.261, 2.011, 19.037], [9.375, 3.789, 20.704], [0.362, 7.19, 16.849], [4.256, 3.928, 18.618], [0.284, 9.763, 15.706], [9.711, 3.715, 18.581], [4.075, 2.041, 22.673], [1.568, 8.903, 17.005], [0.123, 0.288, 22.29], [4.128, 0.292, 20.709], [9.324, 2.041, 22.664], [2.712, 2.041, 21.194], [7.959, 5.538, 21.181], [9.322, 5.544, 22.66], [6.519, 9.034, 22.709], [6.237, 2.232, 15.156], [1.266, 2.039, 22.717], [5.374, 0.285, 22.294], [4.126, 3.788, 20.71], [2.947, 7.296, 17.036], [0.962, 1.736, 15.628], [6.844, 3.786, 20.902], [4.161, 7.373, 18.625], [5.372, 7.286, 22.287], [2.849, 5.477, 19.004], [5.373, 3.787, 22.295], [7.961, 2.038, 21.187], [0.111, 5.638, 18.746], [5.979, 3.488, 17.785], [1.595, 3.789, 20.904], [8.204, 5.595, 19.09], [6.005, 5.569, 15.785], [9.373, 7.288, 20.698], [6.845, 0.287, 20.9], [5.382, 5.751, 18.616], [5.286, 8.852, 18.195], [4.265, 0.049, 18.529], [0.12, 3.789, 22.292], [6.65, 7.256, 15.11], [2.709, 5.54, 21.187], [1.265, 5.541, 22.711], [9.377, 0.292, 20.702], [7.88, 7.098, 16.845], [4.123, 7.286, 20.703], [6.518, 2.035, 22.713], [7.095, 2.058, 16.865], [8.952, 0.891, 16.618], [0.189, 9.176, 18.425], [9.369, 0.26, 18.644], [8.401, 3.814, 17.042], [2.315, 8.067, 14.564], [3.216, 3.74, 16.93], [2.778, 0.184, 17.098], [0.12, 7.288, 22.284], [8.27, 9.06, 19.054], [1.592, 7.289, 20.892], [4.075, 9.036, 22.659], [7.959, 9.037, 21.179], [1.607, 5.599, 17.264], [0.889, 10.266, 12.836], [6.843, 7.288, 20.892], [1.267, 9.035, 22.709], [9.416, 7.349, 18.399], [9.324, 9.039, 22.655], [4.074, 5.541, 22.665], [0.685, 3.812, 17.218], [3.25, 2.069, 19.01], [1.599, 6.5, 14.007], [5.469, 9.029, 14.976], [4.052, 8.334, 14.172], [0.346, 1.775, 18.604], [6.429, 8.341, 11.983], [5.987, 0.842, 13.356], [2.276, 5.992, 12.427], [7.89, 6.661, 13.747], [4.536, 4.294, 14.402]]}, "structure_after_r2SCAN": {"cell_angstrom": [10.5, 10.5, 28.0], "elements": "O O Si O O O O Si Si O O Si O O O Si O O Si Si Si O O Si O O O Si O O Si Si O O O O O Si Si O O O Si Si O O Si O O Si O O O O O O O O O Si O Si Si O O O O Si Si O O Si Hf O O O Hf Hf O O O Hf O Hf O Hf Hf O O Hf Hf O O O O Hf O O O O Hf Hf O Hf Hf O O O O O O O O O Hf Hf Hf Hf O O O O O Hf O O Hf O O O O Hf O O O Hf Hf O O O Hf O O O O Ge O Ge O O Sr O O Sr", "tags": "1000101110101100011011011111001100111011010100010001010111100101000010001122121211112122222221222112121221121122111212221221111111121222112212211111111111", "positions_angstrom": [[9.846, 3.252, 9.935], [0.514, 7.755, 8.081], [7.578, 5.099, 6.12], [5.448, 2.96, 7.474], [9.796, 1.095, 11.345], [6.96, 9.418, 5.903], [8.982, 7.508, 11.545], [8.99, 4.546, 10.441], [2.557, 0.609, 9.458], [1.35, 4.02, 5.536], [4.018, 7.289, 10.992], [0.034, 3.964, 6.52], [1.239, 1.539, 9.486], [1.752, 8.331, 11.392], [3.249, 5.728, 5.766], [6.077, 6.374, 8.374], [7.47, 6.648, 5.546], [9.665, 5.828, 9.621], [10.18, 1.682, 9.895], [3.808, 7.034, 6.53], [6.07, 3.095, 10.809], [7.427, 3.965, 10.366], [5.039, 7.69, 5.701], [9.892, 0.27, 12.726], [10.473, 6.738, 13.616], [7.834, 9.653, 10.262], [6.346, 1.391, 10.605], [5.462, 7.899, 10.72], [6.71, 7.757, 7.807], [0.316, 5.029, 7.711], [6.508, -0.016, 9.776], [2.271, 9.697, 12.106], [4.504, 6.445, 7.904], [2.979, 3.756, 7.607], [9.522, 1.064, 14.064], [2.816, 0.247, 11.001], [9.207, 4.959, 12.009], [4.164, 3.02, 8.431], [9.161, 6.403, 12.758], [5.81, 0.802, 17.773], [4.05, 3.232, 5.283], [1.849, 6.234, 9.73], [5.555, 2.891, 5.868], [10.182, 0.66, 15.519], [9.461, 0.794, 8.714], [3.743, 1.508, 8.839], [9.966, 0.881, 7.184], [5.312, 9.362, 9.977], [0.534, 10.145, 6.872], [2.902, 4.169, 6.016], [2.411, 9.718, 8.611], [6.202, 6.645, 9.959], [6.595, 4.036, 5.356], [5.633, 3.126, 12.336], [0.008, 2.388, 6.908], [8.584, 9.756, 12.732], [4.842, 6.738, 13.882], [1.998, 5.23, 15.136], [3.659, 9.571, 12.986], [0.559, 6.25, 8.722], [9.084, 4.483, 5.954], [7.996, 8.754, 11.6], [1.488, 8.949, 7.526], [4.837, 3.617, 9.803], [8.576, 0.774, 6.374], [6.12, 1.372, 5.693], [6.996, 5.216, 7.655], [7.029, 0.372, 6.629], [2.456, 6.898, 11.097], [2.605, 8.134, 6.64], [6.599, 0.377, 8.253], [6.583, 7.89, 6.182], [1.873, 2.068, 17.313], [2.811, 8.884, 19.072], [6.499, 5.445, 22.704], [1.58, 0.197, 20.898], [7.0, 5.182, 17.501], [2.691, 8.944, 21.18], [8.232, 1.919, 19.02], [9.356, 3.696, 20.7], [0.352, 7.113, 16.847], [4.236, 3.842, 18.612], [0.271, 9.674, 15.684], [9.689, 3.632, 18.577], [4.056, 1.947, 22.669], [1.563, 8.823, 17.0], [0.104, 0.194, 22.286], [4.11, 0.198, 20.704], [9.305, 1.947, 22.66], [2.694, 1.947, 21.189], [7.941, 5.444, 21.177], [9.304, 5.45, 22.656], [6.5, 8.94, 22.705], [6.195, 2.148, 15.179], [1.248, 1.945, 22.713], [5.355, 0.192, 22.29], [4.107, 3.694, 20.705], [2.939, 7.209, 17.016], [0.919, 1.657, 15.644], [6.826, 3.693, 20.898], [4.141, 7.29, 18.619], [5.354, 7.192, 22.283], [2.83, 5.383, 18.991], [5.354, 3.693, 22.29], [7.942, 1.944, 21.182], [0.1, 5.555, 18.734], [5.962, 3.417, 17.773], [1.577, 3.695, 20.899], [8.19, 5.506, 19.079], [6.041, 5.495, 15.754], [9.354, 7.194, 20.693], [6.827, 0.194, 20.895], [5.359, 5.668, 18.587], [5.264, 8.768, 18.192], [4.242, -0.036, 18.529], [0.102, 3.695, 22.288], [6.677, 7.196, 15.125], [2.691, 5.447, 21.183], [1.246, 5.448, 22.707], [9.358, 0.199, 20.698], [7.885, 7.028, 16.842], [4.105, 7.192, 20.699], [6.499, 1.941, 22.709], [7.075, 1.975, 16.885], [8.919, 0.78, 16.609], [0.174, 9.106, 18.406], [9.353, 0.169, 18.652], [8.384, 3.728, 17.04], [2.342, 7.997, 14.527], [3.215, 3.637, 16.914], [2.76, 0.102, 17.084], [0.102, 7.194, 22.28], [8.258, 8.968, 19.045], [1.573, 7.195, 20.888], [4.057, 8.943, 22.655], [7.941, 8.944, 21.175], [1.588, 5.518, 17.255], [0.918, 10.231, 12.822], [6.825, 7.194, 20.888], [1.248, 8.942, 22.705], [9.406, 7.268, 18.399], [9.306, 8.946, 22.65], [4.055, 5.448, 22.66], [0.673, 3.727, 17.227], [3.226, 1.982, 19.006], [1.632, 6.431, 13.988], [5.504, 8.973, 14.95], [4.084, 8.265, 14.158], [0.324, 1.686, 18.602], [6.451, 8.307, 11.977], [6.048, 0.797, 13.351], [2.28, 5.941, 12.39], [7.915, 6.622, 13.746], [4.56, 4.186, 14.446]]}, "run_times": ["melt and quench of 2 cells with the learned potential PET-MAD, 64 runs (154 atoms): 1,842 to 5,367 s each on 4 vCPUs (AMD EPYC, Intel Xeon).", "r²SCAN relaxation, 128 runs (154 atoms): 109 to 813 s each on 16 vCPUs (AMD EPYC, Intel Xeon).", "HSE06 single point, 4 runs (154 atoms): 447 to 645 s each on 16 vCPUs (AMD EPYC)."]}